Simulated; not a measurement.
{"formula": "C7H4FeN3O2S2", "space_group": "P-1", "property": "refractive index and optical absorption", "method": {"name": "r²SCAN+rVV10 by independent particles, moved to HSE06's gap, without excitons, local fields, phonons or spin–orbit coupling", "program": "dft", "known_error": "We have no test on magnets, and in our tests on 54 other crystals with direct gaps over 1.2 eV, it missed the refractive index measured below the gap by 3% on average."}, "notes": ["In a magnet one shift for all transitions is crude, and those within an ion's own shell, which colour many such crystals, are missing.", "The onsets share the error of HSE06's gap. In our tests on 44 magnetic insulators of 3d metals, HSE06 missed the measured gap, mostly an edge of absorption, by 0.7 eV on average, and was usually too wide.", "Coordinates of k are in the reciprocal axes of the conventional cell.", "The remaining notes are on the crystal's structure and ground state.", "Without a U, the gap in r²SCAN+rVV10 of a compound with moments on an open d shell can be several times too narrow.", "r²SCAN+rVV10 can choose the wrong magnetic order, or give one to a crystal that really has none."], "structure": {"cell": {"a": 7.222, "b": 8.249, "c": 9.064, "alpha": 69.96, "beta": 69.12, "gamma": 77.76}, "sites": [["Fe", "2i", 0.1448, 0.2604, 0.0123], ["C", "2i", 0.0672, 0.5777, 0.7186], ["C", "2i", 0.1425, 0.8527, 0.635], ["C", "2i", 0.1445, 0.0203, 0.6377], ["C", "2i", 0.2542, 0.8052, 0.4903], ["C", "2i", 0.255, 0.1349, 0.4977], ["C", "2i", 0.3645, 0.0865, 0.3549], ["C", "2i", 0.3655, 0.9201, 0.3501], ["O", "2i", 0.3039, 0.922, 0.9967], ["O", "2i", 0.4722, 0.4588, 0.8517], ["N", "2i", 0.0379, 0.7214, 0.7621], ["N", "2i", 0.2073, 0.0506, 0.0177], ["N", "2i", 0.3345, 0.3822, 0.9329], ["H", "2i", 0.0615, 0.061, 0.7467], ["H", "2i", 0.257, 0.2649, 0.5], ["H", "2i", 0.4507, 0.1788, 0.2479], ["H", "2i", 0.4502, 0.88, 0.2409], ["S", "2i", 0.0354, 0.6148, 0.1658], ["S", "2i", 0.2236, 0.5931, 0.5198]], "relaxed_in": "r²SCAN+rVV10", "starting_structure": "a measured one from the Crystallography Open Database"}, "values": {"refractive_index_at_long_wavelengths": 2.07, "electronic_permittivity": 4.28, "refractive_index_at_589_nm": 2.19, "refractive_index_at_589_nm_by_polarisation": {"at 35° from a": 1.86, "at 53° from c": 2.11, "at 24° from b": 2.54}, "birefringence_at_long_wavelengths": 0.597, "birefringence_at_589_nm": 0.683, "abbe_number": 11, "onset_of_direct_absorption_at_1_per_μm_eV": 3.29, "onset_above_band_gap_eV": 0.03, "onset_of_direct_absorption_at_10_per_μm_eV": 3.3, "direct_absorption_at_589_nm_per_μm": 0, "efficiency_of_an_ideal_solar_cell_0.5_μm_thick_by_direct_absorption_percent": 2.0}, "ground_state": {"method": "r²SCAN+rVV10", "program": "dft", "energy_above_hull_meV_per_atom": 427, "magnetic_order": "antiferromagnetic"}, "notes_on_the_results": {"notes": ["Every transition is moved up by 1.33 eV, which makes the least direct gap 3.29 eV, as in HSE06. The band gap in HSE06 is 3.26 eV, and without phonons nothing is absorbed between the two.", "The transition across r²SCAN+rVV10's least direct gap, at a point near k = (0.38, 0.11, −0.29), is weak: its Kane energy 2|p|²/m is 0.10 eV, as a mean over polarisations. The first transition at that point whose mean Kane energy is 1 eV or more lies 1.72 eV higher. But absorption is strong just above that gap, so the transition across the least direct gap doesn't describe the edge.", "Up to 10 eV, the mean ε₂, smoothed by 0.1 eV, has 5 peaks, of which the lowest in energy and the most prominent are 1.3 at 3.4 eV, 5.0 at 4.2 eV, 6.2 at 5.0 eV and 4.9 at 6.1 eV."]}, "run_times": {"this_property": ["HSE06 single point with band energies (38 atoms, 18 k-points, bands at 11 k-points, spin-polarised): 2.5 min on 16 vCPUs (Intel Xeon).", "r²SCAN+rVV10 single point with independent-particle optics (38 atoms, 96 k-points, 24-point k-mesh for the optics, 202 bands, k·p interpolation between the k-points, spin-polarised): 2.2 min on 16 vCPUs (AMD EPYC).", "r²SCAN+rVV10 single point with independent-particle optics (38 atoms, 96 k-points, 1 k-point for the optics, 62 empty bands, spin-polarised): 4.7 min on 16 vCPUs (AMD EPYC).", "Together these used 2.5 vCPU-hours."]}}